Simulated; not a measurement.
{"formula": "Ti3Ir", "space_group": "Immm", "property": "Bader charges", "method": {"name": "r²SCAN, with Bader's analysis of the density", "program": "our DFT code", "known_error": "In our tests on over 100 crystals, our DFT code's and VASP's mean charges of an element differed by 0.01 e in the median, and by about 0.3 e at most, in perchlorates, where our DFT code's match a calculation with all the electrons."}, "notes": ["Sites are numbered by element in the order of the structure's list, and are given only where an element's atoms differ by 0.05 e or more.", "A Bader charge is not an oxidation state: in a salt it's usually smaller, and in an alloy it also counts how the atoms share the space.", "Our own script averages the atoms' charges, and gives any maximum of the density on a bond between two like atoms of a non-metal or metalloid to those atoms.", "Electrons between the atoms, as in an electride, count as an atom's unless the density has a maximum there.", "The values leave out spin–orbit coupling."], "caution": "The crystal's structure or ground state is in some doubt; see the notes after the results.", "structure": {"cell": {"a": 3.083, "b": 4.425, "c": 9.148}, "sites": [["Ti", "2a", 0, 0, 0], ["Ti", "4j", 0.5, 0, 0.2619], ["Ir", "2c", 0.5, 0.5, 0]], "relaxed_in": "r²SCAN", "starting_structure": "a calculated one from the Alexandria database"}, "values": {"mean_charges_e": {"Ti": 0.82, "Ir": -2.45}, "charges_of_unlike_sites_e": {"Ti1": 1.06, "Ti2": 0.7}, "mean_basin_volumes_Å3": {"Ti": 12.3, "Ir": 25.6}}, "ground_state": {"method": "r²SCAN", "program": "our DFT code", "energy_above_hull_meV_per_atom": 5, "magnetic_order": "antiferromagnetic", "kind_of_order_is_decided_in_this_method": false}, "notes_on_the_results": {"notes": ["The remaining notes are on the crystal's structure and ground state.", "The crystal lies 5 meV per atom above another structure of this formula, a measured one (COD 1537950) in space group Pm-3n.", "The magnetic order is undecided, since the lowest states are too close to rank with confidence. Only some starts reach its moments, and DFT often gives such a metal moments that the real one lacks, so this one's may not be real."]}, "run_times": {"this_property": ["Our DFT code, r²SCAN single point with Bader charges (8 atoms, 2,048 k-points, spin-polarised): 83 s on 16 vCPUs (AMD EPYC)."]}}